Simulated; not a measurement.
{"formula": "Cs3Pb2Cl9", "space_group": "P-3m1", "property": "band gap", "method": {"name": "HSE06, without phonons or spin–orbit coupling, but for the values that name the coupling", "program": "dft", "known_error": "In our tests HSE06 closed several narrow gaps, of up to 0.3 eV, and an optical one of 0.75 eV. A zero can also be false where the real crystal has a lower symmetry."}, "notes": ["The calculation keeps the crystal's symmetry, so it could miss a gap that needs orbitals or charges to order, or atoms to pair."], "caution": "The crystal's structure or ground state is in some doubt; see the notes after the results.", "values": {"band_gap_eV": 0.0, "band_gap_with_spin_orbit_eV": 0.0}, "structure": {"cell": {"a": 7.466, "c": 9.241}, "sites": [["Cs", "1a", 0, 0, 0], ["Cs", "2d", "1/3", "2/3", 0.3444], ["Pb", "2d", "1/3", "2/3", 0.8142], ["Cl", "3e", 0.5, 0, 0], ["Cl", "6i", 0.1649, 0.8351, 0.6652]], "relaxed_in": "r²SCAN+rVV10", "starting_structure": "a calculated one from the Alexandria database"}, "ground_state": {"method": "r²SCAN+rVV10", "program": "dft", "energy_above_hull_meV_per_atom": 36, "band_gap_eV": 0.0, "band_gap_with_spin_orbit_eV": 0.0, "magnetic_order": "none"}, "notes_on_the_results": {"notes": ["The valence and conduction bands overlap, by at least 0.05 eV.", "When HSE06 is made self-consistent with spin–orbit coupling, any gap is still under 0.05 eV.", "The remaining notes are on the crystal's structure and ground state.", "The ground state's bands, in r²SCAN+rVV10, touch or overlap only slightly, and that functional can close a real gap."]}, "run_times": {"this_property": ["HSE06 single point with band energies (14 atoms, 36 k-points, bands at 5 k-points): 27 s on 16 vCPUs (AMD EPYC).", "HSE06+SOC single point with band energies (14 atoms, 36 k-points, bands at 1 k-point): 2.4 min on 32 vCPUs (Intel Xeon).", "Together these used 83 vCPU-minutes."]}}